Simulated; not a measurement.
{"formula": "La6C3F2", "space_group": "C2/m", "property": "magnetic ground state among collinear orders", "method": {"name": "r²SCAN", "program": "dft", "known_error": "On metals with no moment on V to Ni or in an f shell in our tests, it told rightly whether a magnet has a net moment or is an antiferromagnet in 4 of 7, gave moments to 7 of 18 that have no magnetic order, and made weak magnets' moments several times too large. Its competing phases and elements may have used any of our builds. Put on one zero, their energies agreed within 0.13 meV per atom in nine of ten, but about one magnetic run in fifty ended in another state."}, "notes": ["The moments are spins alone, and a site's is that within a sphere whose radius is about 0.4 of its atom's shortest bond.", "A label such as La1 counts that element's sites, in the structure's order.", "The polarisation is averaged over about 0.1 eV."], "caution": "Some of these results are doubtful; see the notes after them.", "structure": {"cell": {"a": 6.582, "b": 11.386, "c": 6.735, "beta": 109.07}, "sites": [["La", "4i", 0.2528, 0, 0.7759], ["La", "8j", 0.2401, 0.1693, 0.2276], ["C", "2a", 0, 0, 0], ["C", "4g", 0, 0.331, 0], ["F", "4h", 0, 0.166, 0.5]], "relaxed_in": "r²SCAN", "starting_structure": "a calculated one from the Alexandria database"}, "values": {"magnetic_order": "ferromagnetic", "kind_of_order_is_decided_in_this_method": false, "net_moment_μB_per_formula_unit": 1.25, "magnetisation_T": 0.061, "site_moments_μB": {"La1": 0.04, "La2": 0.04}, "spin_polarisation_at_fermi_level_percent": 0, "list_of_orders": [{"order": "parallel spins", "energy_meV_per_magnetic_atom": 0}, {"order": "no moments", "energy_meV_per_magnetic_atom": 20}]}, "ground_state": {"method": "r²SCAN", "program": "dft", "energy_above_hull_meV_per_atom": 11}, "notes_on_the_results": {"notes": ["By their coarse meshes of k-points, the list's energies can be several meV off.", "The magnetic order is undecided, since a rougher run with opposed spins, which are slight within the atomic spheres, ended near or below parallel spins and wasn't followed up. The values are for the lowest of the other states. The pairs that F bridges at over 140° are La–F–La at 5.57 Å (178 to 179°). DFT often gives a metal weak moments that the real one lacks, so this one's may not be real.", "No state is clearly lower than this one, of those found from seven collinear starts. The list's distances and energies, per La, are from rougher runs with fewer k-points, on the structure relaxed from parallel spins. With the two compared states relaxed and with the full k-points, the best other state lies 19.9 meV per La higher. Most of the moment lies outside the spheres of the atoms that count as magnetic, so these energies aren't couplings between those atoms' spins. One rougher run, whose opposed spins are slight within the atomic spheres, ended 1.7 meV per La below parallel spins, and isn't counted among the other states. So parallel spins may lead by less or not at all."]}}